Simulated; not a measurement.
{"formula": "V6Ni16Si7", "space_group": "Fm-3m", "property": "phonon spectrum", "method": {"name": "harmonic phonons by finite displacements in r²SCAN", "program": "The DFT code for the forces and phonopy 4.13 for the interpolation, with our own scripts for the force constants and sums", "known_error": "In our tests on crystals that r²SCAN makes magnetic metals, the highest optical frequency at Γ, without any longitudinal shift, was typically 4% from the measured one and at worst 19% (12 crystals), but it gave a stable ferromagnet (hcp Co) a large imaginary mode in two programs."}, "notes": ["The force constants are from frozen waves at 4 distinct wavevectors, on a superlattice that is at least 15 Å across.", "The k-mesh stands for a supercell 47 Å across, and not the 48 or more that we aim at in a metal, to keep within our limits on one calculation's memory and time.", "Its magnetic state has less symmetry than its space group, as has any distortion that comes with it, which can split modes, and where it makes two kinds of one named point, the softer is listed.", "The electrons are smeared by 0.15 eV, which weakens any anomaly that comes from the Fermi surface.", "The sums over the modes are given whether or not the crystal survives to each temperature, and leave out anharmonicity, thermal expansion, the electrons' part and the spins' part.", "The forces are those of its calculated ferrimagnetic order at 0 K.", "The k-points can move a metal's low modes far: in our tests a denser mesh raised one by half in one metal, and made a large imaginary one real in another.", "An instability that the Fermi surface causes between the calculated wavevectors could be missed, as could a weak one to a uniform strain.", "The Debye temperature is that of a Debye spectrum with the same mean frequency, and can lie far from the usual one, which rests on the sound waves.", "The dispersion's lines are in the reciprocal axes of the conventional cell, and run from Γ up to the wave that doubles the primitive cell. A point with * is interpolated, which is least sure for the lowest branches, and can make a real mode imaginary. The moments make some equivalent directions unlike. Each line is only one of those, and its indices don't say which.", "The remaining notes are on the crystal's structure and ground state.", "r²SCAN can give a metal moments that are too large, or that the real one lacks, and can choose the wrong order."], "caution": "The crystal's structure or ground state is in some doubt; see the notes after the results.", "structure": {"cell": {"a": 10.997}, "sites": [["V", "24e", 0.303, 0, 0], ["Ni", "32f", 0.117, 0.117, 0.117], ["Ni", "32f", 0.3324, 0.3324, 0.3324], ["Si", "4a", 0, 0, 0], ["Si", "24d", 0, 0.25, 0.25]], "relaxed_in": "r²SCAN", "starting_structure": "a calculated one from the Materials Project"}, "values": {"has_imaginary_modes": false, "highest_frequency_cm-1": 493, "optical_frequencies_at_gamma_cm-1": [105, 129, 129, 131, 131, 133, 134, 137, 139, 139, 145, 152, 155, 156, 156, 157, 158, 158, 158, 163, 178, 179, 179, 185, 185, 187, 189, 190, 192, 192, 192, 197, 197, 198, 203, 203, 205, 207, 207, 207, 209, 210, 218, 218, 218, 218, 222, 227, 227, 231, 232, 233, 233, 268, 270, 270, 274, 291, 294, 296, 296, 298, 306, 306, 306, 306, 307, 308, 308, 342, 346, 346, 377, 379, 379, 445, 446, 446, 469, 486, 486, 488, 492, 493], "frequencies_at_zone_boundary_cm-1": {"L": [76, 87, 98, 99, 118, 127, 129, 131, 136, 137, 141, 141, 146, 154, 158, 159, 160, 161, 163, 167, 168, 170, 170, 172, 176, 176, 178, 179, 181, 184, 186, 188, 189, 189, 191, 194, 195, 195, 195, 202, 203, 203, 205, 208, 217, 218, 219, 219, 222, 228, 236, 237, 238, 242, 242, 248, 259, 260, 261, 270, 274, 280, 281, 282, 293, 294, 302, 304, 304, 308, 310, 332, 352, 359, 361, 370, 373, 377, 446, 446, 447, 477, 478, 486, 487, 492, 492], "X": [90, 97, 99, 110, 112, 122, 130, 136, 140, 140, 144, 145, 146, 150, 152, 156, 160, 160, 161, 161, 164, 165, 171, 172, 174, 176, 179, 181, 185, 186, 186, 187, 188, 192, 193, 195, 198, 200, 202, 202, 203, 206, 208, 208, 212, 213, 216, 220, 224, 227, 237, 238, 238, 238, 240, 256, 263, 267, 268, 268, 269, 270, 273, 276, 282, 294, 297, 307, 310, 311, 312, 322, 361, 365, 366, 366, 370, 377, 446, 447, 447, 478, 482, 483, 484, 491, 491]}, "dispersion_cm-1": {"(ζ, 0, 0)": {"ζ = 0": [0, 0, 0, 105, 129, 129, 131, 131, 133, 134, 137, 139, 139, 145, 152, 155, 156, 156, 157, 158, 158, 158, 163, 178, 179, 179, 185, 185, 187, 189, 190, 192, 192, 192, 197, 197, 198, 203, 203, 205, 207, 207, 207, 209, 210, 218, 218, 218, 218, 222, 227, 227, 231, 232, 233, 233, 268, 270, 270, 274, 291, 293, 296, 296, 298, 306, 306, 306, 306, 307, 308, 308, 342, 346, 346, 377, 379, 379, 445, 446, 446, 469, 486, 486, 488, 492, 493], "ζ = 1/2*": [58, 59, 91, 101, 123, 128, 128, 134, 135, 136, 139, 145, 147, 150, 151, 155, 155, 156, 160, 160, 162, 164, 168, 171, 177, 179, 182, 182, 182, 186, 186, 188, 190, 196, 196, 197, 198, 202, 202, 202, 204, 206, 207, 207, 207, 211, 211, 213, 219, 222, 227, 234, 246, 248, 249, 249, 259, 260, 269, 271, 277, 284, 288, 288, 293, 296, 297, 303, 307, 310, 310, 321, 352, 354, 355, 374, 376, 378, 446, 446, 446, 472, 484, 485, 487, 492, 492], "ζ = 1": [90, 97, 99, 110, 112, 122, 130, 136, 140, 140, 144, 145, 146, 150, 152, 156, 160, 160, 161, 161, 164, 165, 171, 172, 174, 176, 179, 181, 185, 186, 186, 187, 188, 192, 193, 195, 198, 200, 202, 202, 203, 206, 208, 208, 212, 213, 216, 220, 224, 227, 237, 238, 238, 238, 240, 256, 263, 267, 268, 268, 269, 270, 273, 276, 282, 294, 297, 307, 310, 311, 312, 322, 361, 365, 366, 366, 370, 377, 446, 447, 447, 478, 482, 483, 484, 491, 491]}, "(ζ, ζ, 0)": {"ζ = 0": [0, 0, 0, 105, 129, 129, 131, 131, 133, 134, 137, 139, 139, 145, 152, 155, 156, 156, 157, 158, 158, 158, 163, 178, 179, 179, 185, 185, 187, 189, 190, 192, 192, 192, 197, 197, 198, 203, 203, 205, 207, 207, 207, 209, 210, 218, 218, 218, 218, 222, 227, 227, 231, 232, 233, 233, 268, 270, 270, 274, 291, 293, 296, 296, 298, 306, 306, 306, 306, 307, 308, 308, 342, 346, 346, 377, 379, 379, 445, 446, 446, 469, 486, 486, 488, 492, 493], "ζ = 1/2*": [76, 82, 92, 116, 118, 125, 130, 133, 133, 136, 140, 143, 147, 150, 154, 156, 157, 157, 164, 165, 167, 168, 172, 173, 174, 178, 179, 181, 185, 185, 187, 187, 188, 189, 194, 194, 195, 196, 199, 203, 203, 207, 209, 212, 213, 214, 214, 217, 223, 223, 227, 238, 240, 245, 247, 251, 257, 261, 266, 273, 274, 277, 281, 282, 285, 294, 300, 302, 305, 310, 311, 333, 354, 356, 359, 371, 374, 377, 446, 446, 446, 475, 480, 486, 487, 491, 491], "ζ = 1": [99, 99, 105, 108, 111, 111, 134, 137, 138, 138, 145, 145, 145, 148, 148, 152, 158, 163, 163, 163, 168, 169, 169, 170, 170, 171, 179, 184, 184, 186, 188, 189, 189, 194, 195, 197, 200, 200, 202, 202, 209, 209, 210, 211, 211, 215, 217, 217, 223, 225, 236, 238, 238, 240, 240, 254, 261, 265, 265, 267, 271, 271, 273, 273, 283, 293, 299, 308, 308, 310, 310, 326, 359, 365, 365, 370, 370, 374, 445, 447, 447, 475, 484, 484, 488, 489, 490]}, "(ζ, ζ, ζ)": {"ζ = 0": [0, 0, 0, 105, 129, 129, 131, 131, 133, 134, 137, 139, 139, 145, 152, 155, 156, 156, 157, 158, 158, 158, 163, 178, 179, 179, 185, 185, 187, 189, 190, 192, 192, 192, 197, 197, 198, 203, 203, 205, 207, 207, 207, 209, 210, 218, 218, 218, 218, 222, 227, 227, 231, 232, 233, 233, 268, 270, 270, 274, 291, 293, 296, 296, 298, 306, 306, 306, 306, 307, 308, 308, 342, 346, 346, 377, 379, 379, 445, 446, 446, 469, 486, 486, 488, 492, 493], "ζ = 1/4*": [48, 49, 87, 100, 120, 129, 130, 130, 132, 138, 141, 141, 145, 147, 153, 154, 156, 159, 160, 161, 161, 165, 166, 176, 176, 181, 181, 182, 183, 186, 186, 190, 191, 191, 195, 198, 199, 200, 202, 203, 203, 204, 206, 206, 210, 214, 214, 217, 217, 224, 228, 232, 234, 245, 246, 249, 262, 262, 264, 276, 285, 286, 287, 289, 295, 296, 301, 303, 304, 308, 310, 325, 349, 352, 353, 374, 377, 378, 446, 446, 446, 471, 484, 486, 487, 492, 492], "ζ = 1/2": [76, 87, 98, 99, 118, 127, 129, 131, 136, 137, 141, 141, 146, 154, 158, 159, 160, 161, 163, 167, 168, 170, 170, 172, 176, 176, 178, 179, 181, 184, 186, 188, 189, 189, 191, 194, 195, 195, 195, 202, 203, 203, 205, 208, 217, 218, 219, 219, 222, 228, 236, 237, 238, 242, 242, 248, 259, 260, 261, 270, 274, 280, 281, 282, 293, 294, 302, 304, 304, 308, 310, 332, 352, 359, 361, 370, 373, 377, 446, 446, 447, 477, 478, 486, 487, 492, 492]}}, "density_of_states": {"bin_width_cm-1": 25, "percent_of_modes": [0, 0, 1, 2, 4, 10, 12, 16, 12, 7, 6, 7, 5, 1, 5, 1, 0, 3, 0, 6]}, "mean_frequency_cm-1": 241, "mean_frequency_by_element_cm-1": {"V": 174, "Ni": 222, "Si": 344}, "debye_temperature_of_the_mean_frequency_K": 463, "widest_gap_cm-1": 66, "branch_groups": [{"branches": 72, "range_cm-1": [0, 336], "kinetic_energy_percent": {"Ni": 61, "V": 25, "Si": 14}}, {"branches": 6, "range_cm-1": [342, 379], "kinetic_energy_percent": {"Si": 63, "Ni": 34}}, {"branches": 3, "range_cm-1": [445, 448], "kinetic_energy_percent": {"Si": 74, "Ni": 26}}, {"branches": 6, "range_cm-1": [469, 493], "kinetic_energy_percent": {"Si": 83, "Ni": 17}}], "zero_point_energy_meV_per_atom": 44.9, "vibrational_free_energy_meV_per_atom": {"50 K": 45, "100 K": 43, "200 K": 31, "298 K": 10, "600 K": -96, "1000 K": -295}, "vibrational_entropy_J_per_K_mol_atoms": {"50 K": 1.0, "100 K": 5.8, "200 K": 16.6, "298 K": 24.9, "600 K": 41.2, "1000 K": 53.7}, "isochoric_heat_capacity_J_per_K_mol_atoms": {"50 K": 3.2, "100 K": 11.3, "200 K": 19.3, "298 K": 22.0, "600 K": 24.1, "1000 K": 24.6}, "isochoric_specific_heat_at_298_K_J_per_g_K": 0.443, "mean_on_site_force_constant_N_per_m": {"V": 97, "Ni": 193, "Si": 217}, "rms_displacement_along_one_axis_at_298_K_Å": {"V": 0.08, "Ni": 0.064, "Si": 0.066}, "rms_displacement_along_one_axis_at_0_K_Å": {"V": 0.045, "Ni": 0.038, "Si": 0.045}}, "ground_state": {"method": "r²SCAN", "program": "dft", "energy_above_hull_meV_per_atom": 0, "magnetic_order": "ferrimagnetic"}, "notes_on_the_results": {"notes": ["The zone's boundary is listed only where a wave doubles the cell. The softest mode there has 48% of its kinetic energy on V and 44% on Ni, and moves the atoms mostly across the wavevector. V moves furthest.", "The remaining notes are on the crystal's structure and ground state.", "A non-collinear magnetic order, of which none was calculated, is likely to be lower.", "In its magnetic order, a distortion shifts atoms by up to 0.02 Å, which is averaged out in the structure that is given."]}, "run_times": {"this_property": ["r²SCAN single point, 68 runs (spin-polarised): from 47 s (29 atoms, 6×6×6 k-mesh) to 19 min (58 atoms, 108 k-points) on 16 vCPUs, summing to 8.8 h.", "phonopy, phonon spectrum and thermal properties from given force constants (29 atoms): 3 s on 4 vCPUs (AMD EPYC).", "phonopy, phonon density of states from given force constants (29 atoms): 2 s on 4 vCPUs (AMD EPYC).", "phonopy, phonon dispersion from given force constants (29 atoms): 1 s on 4 vCPUs (AMD EPYC).", "Together these used 141 vCPU-hours."]}}